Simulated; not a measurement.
{"formula": "Pd8AgGa2", "space_group": "C2/m", "property": "relaxed structure and formation energy", "method": {"name": "r²SCAN", "program": "dft", "known_error": "On alloys and other crystals with few anions or none in our tests, it missed measured formation enthalpies by 0.05 eV per atom and volumes by 1.5% on average. Its competing phases and elements may have used any of our builds. Put on one zero, their energies agreed within 0.13 meV per atom in nine of ten, but about one magnetic run in fifty ended in another state."}, "notes": ["A learned potential took the relaxation's first steps, and DFT finished it. No distortion of lower symmetry was looked for, except any that an order of spins or orbitals brings, so the crystal may be unstable against one.", "The hull is built from a list of measured and predicted phases of these elements, in the same method. Most of those were relaxed by a learned potential and then loosely by DFT, which in a few left the potential's cell as it was.", "In our tests the cohesive energies of 22 transition metals missed by 0.4 eV per atom on average, and a compound carries its elements' errors in proportion.", "The states at the Fermi level are averaged over about 0.1 eV.", "A label such as Pd1 counts that element's sites, in the structure's order.", "The formation energy is relative to fcc Pd (ferromagnetic in r²SCAN, unlike the real metal; the moments lower that metal by about 10 meV per Pd atom), fcc Ag and α-Ga.", "Our list of phases has no other structure of this formula, so none was compared."], "structure": {"cell": {"a": 13.72, "b": 4.033, "c": 6.337, "beta": 109.98}, "sites": [["Pd", "4i", 0.1043, 0, 0.4717], ["Pd", "4i", 0.1798, 0, 0.9268], ["Pd", "4i", 0.3461, 0, 0.778], ["Pd", "4i", 0.4572, 0, 0.2729], ["Ag", "2a", 0, 0, 0], ["Ga", "4i", 0.2818, 0, 0.3394]], "relaxed_in": "r²SCAN", "before_relaxation": {"source": "a calculated one from the Alexandria database", "space_group": "C2/m", "cell": {"a": 13.851, "b": 4.066, "c": 6.412, "beta": 110.01}, "sites": [["Pd", "4i", 0.1039, 0, 0.471], ["Pd", "4i", 0.1799, 0, 0.9255], ["Pd", "4i", 0.3467, 0, 0.7798], ["Pd", "4i", 0.4572, 0, 0.2732], ["Ag", "2a", 0, 0, 0], ["Ga", "4i", 0.2815, 0, 0.3394]]}}, "values": {"formation_energy_eV_per_atom": -0.367, "energy_above_hull_meV_per_atom": 19, "cohesive_energy_eV_per_atom": 4.13, "band_gap_eV": 0.0, "states_at_fermi_level_per_eV_per_atom": 0.47, "unenhanced_sommerfeld_coefficient_mJ_per_K2_per_mol_of_atoms": 1.1, "density_g_per_cm3": 11.07, "volume_Å3_per_atom": 14.98, "magnetic_order": "none", "dimensions_of_bonding": 3, "is_polar": false, "nearest_neighbours_Å": {"Pd–Ga": 2.51, "Pd–Ag": 2.66}, "neighbours": {"Pd1": "3 Ga (2 at 2.58 and 1 at 2.83 Å), 8 Pd at 2.71 to 3.00 Å and 1 Ag at 2.84 Å", "Pd2": "3 Ga (1 at 2.51 and 2 at 2.79 Å), 1 Ag at 2.66 Å and 8 Pd at 2.71 to 2.85 Å [cuboctahedron]", "Pd3": "3 Ga at 2.61 Å, 7 Pd at 2.75 to 2.98 Å and 2 Ag at 2.91 Å", "Pd4": "1 Ga at 2.58 Å, 9 Pd at 2.71 to 2.98 Å and 2 Ag at 2.85 Å [cuboctahedron]", "Ag": "12 Pd at 2.66 to 2.91 Å [cuboctahedron]", "Ga": "10 Pd at 2.51 to 2.83 Å"}, "shortest_distances_of_other_pairs_Å": {"Ga–Ga": 3.19, "Ag–Ga": 3.73}, "lowest_mixture_of_other_formulas": [{"formula": "Pd13Ga5", "space_group": "C2/m", "share_of_atoms": 0.409, "formation_energy_eV_per_atom": -0.558, "structure_is_from": "the Materials Project"}, {"formula": "Pd5Ga", "space_group": "Pnma", "share_of_atoms": 0.409, "formation_energy_eV_per_atom": -0.351, "structure_is_by_analogy": true}, {"formula": "PdAg", "space_group": "R-3m", "share_of_atoms": 0.182, "formation_energy_eV_per_atom": -0.076, "structure_is_from": "the Materials Project"}], "energy_above_that_mixture_meV_per_atom": 19}, "notes_on_the_results": {"notes": ["No lower state came from starting with parallel spins."]}, "run_times": {"relaxation_and_ground_state": ["The learned potential PET-MAD, first guess at the structure, which DFT may not use (11 atoms): 11 s on 4 vCPUs (Intel Xeon).", "r²SCAN single point, 2 runs (11 atoms): 13 s (200 k-points, light settings) and 18 s (72 k-points, spin-polarised) on 4 vCPUs (AMD EPYC).", "r²SCAN single point, 3 runs (11 atoms): from 9 s (200 k-points, spin-polarised, light settings) to 12 s (576 k-points) on 16 vCPUs (AMD EPYC), summing to 31 s.", "r²SCAN relaxation, 2 runs (11 atoms): 14 s (243 k-points, 6 steps) and 26 s (576 k-points, 5 steps) on 16 vCPUs (AMD EPYC).", "r²SCAN single point with band energies (11 atoms, 288 k-points, bands at 348 k-points): 21 s on 16 vCPUs (AMD EPYC).", "Together these used 27 vCPU-minutes."]}}